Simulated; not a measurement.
{"formula": "HfH2", "space_group": "I4/mmm", "property": "orbital make-up of the electronic states", "method": {"name": "r²SCAN, with Löwdin's projections of the states", "program": "our DFT code", "known_error": "In our tests on 61 crystals, our DFT code and VASP agreed within 0.05 eV on a centre and 1 point on a share nine times in ten, but another choice of orbitals often changes a share by 10 to 60% of itself, and typically moves a centre by 0.1 eV, or by 0.3 for an early metal's d and 0.7 for a metal's p."}, "notes": ["Our DFT code projects the states on free atoms' orbitals, made orthogonal by Löwdin's method, and our own script averages over energy, so counts and shares are approximate.", "A shell's centre is the mean energy of the middle 80% of its filled states, over all its element's atoms, and its marks are the means around their 10% and 90% points. Its count includes its share of the bonds, so a formally empty shell has one too.", "Energies are from the Fermi level, and states are counted down to −12 eV, or −17 for Hf 5d. A shell may have gaps between its marks, so its centre is a mean and needn't be a level. Weight in a distant band can pull a mark far out, and the centre too.", "Densities of states are of both spins, and are converged to about 5%, except beside narrow peaks and in dips. Those at the Fermi level are averaged over about 0.1 eV, so beside a steep edge they take in its tail.", "The rest of the states lies in shells that aren't named, such as most elements' outer s, or in no orbital, as between the atoms. Most metals' empty p shells aren't projected on, so their neighbours' counts and shares take in part of that weight.", "These states are calculated without spin–orbit coupling, which would split Hf 5d."], "structure": {"cell": {"a": 3.465, "c": 4.308}, "sites": [["Hf", "2a", 0, 0, 0], ["H", "4d", 0, 0.5, 0.25]], "relaxed_in": "r²SCAN", "starting_structure": "a measured one from the Crystallography Open Database"}, "values": {"filled_shells": {"Hf 5d": {"electrons_per_atom": 3.2, "centre_eV": -3.84, "lower_mark_eV": -8.0, "upper_mark_eV": -0.6}, "H 1s": {"electrons_per_atom": 1.1, "centre_eV": -7.12, "lower_mark_eV": -9.5, "upper_mark_eV": -5.4}}, "states_at_the_fermi_level_per_eV_per_atom": 0.16, "mean_states_per_eV_per_atom_in_ranges_from_the_fermi_level": {"−1.5 to 0 eV": 0.19, "−0.3 to 0 eV": 0.2, "0 to 0.3 eV": 0.15, "0 to 1.5 eV": 0.32}, "shares_at_the_fermi_level_percent": {"Hf 5d": 97, "H 1s": 1, "the rest": 3}, "states_at_the_fermi_level_per_eV_per_atom_of_its_element": {"Hf 5d": 0.45, "H 1s": 0.002}}, "ground_state": {"method": "r²SCAN", "program": "our DFT code", "energy_above_hull_meV_per_atom": 0, "magnetic_order": "none"}, "notes_on_the_results": {"notes": ["Within 1.5 eV of the Fermi level the density of states, per eV and atom and averaged over about 0.1 eV, is highest (0.44) at +0.85 eV. Within 1.5 eV of the Fermi level it is lowest (0.15) at +0.15 eV."]}, "run_times": {"this_property": ["Our DFT code, r²SCAN single point with density of states (3 atoms, 14×14×14 k-mesh, 27×27×27 k-mesh for the density of states): 12 s on 4 vCPUs (AMD EPYC)."]}}